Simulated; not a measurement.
{"formula": "Ba3BiRh2O9", "space_group": "P-3m1", "property": "magnetocrystalline anisotropy and orbital moments", "method": {"name": "r²SCAN with spin–orbit coupling, by second variation with a local stand-in for r²SCAN's exchange–correlation kernel in the spins' response", "program": "dft", "known_error": "On 20 ferromagnetic metals in our tests, given their measured structures and orders, it had the measured easy direction for 15 and the anisotropy constant within a factor of two for 10, but another order can reverse its sign."}, "notes": ["These values belong to the calculated collinear order, which may well not be the real one, and another order would have others.", "The finest k-mesh has 1,920 points, with 123 empty bands and a smearing of 0.1 eV.", "An element's sites are numbered as they come in the structure.", "The remaining notes are on the crystal's structure and ground state.", "Without a U, r²SCAN can turn an insulating oxide or halide with moments into a metal.", "The magnetic orders were compared without spin–orbit coupling, which is strong on Rh, and can change which is lowest.", "r²SCAN can give a metal moments that are too large, or that the real one lacks, and can choose the wrong order."], "caution": "The crystal's structure or ground state is in some doubt; see the notes after the results.", "values": {"anisotropy_constant_MJ_per_m3": null}, "structure": {"cell": {"a": 5.854, "c": 7.206}, "sites": [["Ba", "1a", 0, 0, 0], ["Ba", "2d", "1/3", "2/3", 0.3252], ["Bi", "1b", 0, 0, 0.5], ["Rh", "2d", "1/3", "2/3", 0.8467], ["O", "3e", 0.5, 0, 0], ["O", "6i", 0.1779, 0.8221, 0.6835]], "relaxed_in": "r²SCAN", "starting_structure": "a calculated one from the Alexandria database"}, "ground_state": {"method": "r²SCAN", "program": "dft", "energy_above_hull_meV_per_atom": 48, "magnetic_order": "ferromagnetic"}, "notes_on_the_results": {"notes": ["None of the figures below is given as a value, since it is an oxide or a halide that comes out as a metal, which is often false and then spoils the anisotropy.", "Spin–orbit coupling is added to the collinear state by second variation. In r²SCAN the spin moments within atomic spheres are Rh 0.75, O1 0.24, O2 0.06 μB. The net spin moment gives μ₀M = 0.16 T.", "The easy axis comes out as c. Spins at right angles to it, along a, cost 0.333 meV per magnetic atom more, so K = 0.50 MJ/m³, to within about 0.02 from the k-points and their smearing.", "Orbital moments within atomic spheres, in second variation, with the spins along c and then along a, and positive where parallel to the atom's spin: Rh 0.067 and 0.061; O1 0.010 and 0.010; O2 0.004 and 0.004 μB.", "The remaining notes are on the crystal's structure and ground state.", "The Rh ions lie on a symmetry axis and, by a rough count from the net moment, may have their d level partly filled, and no run started from a Jahn–Teller distortion that alternates from ion to ion. So r²SCAN could have missed a gap that needs such a distortion, or an order of the orbitals or charges."]}, "run_times": {"this_property": ["r²SCAN single point with force-theorem magnetic anisotropy, 2 runs (15 atoms, 240 k-points, spin-polarised): 21 s and 4.7 min (1,920-point k-mesh for the non-self-consistent bands) on 16 vCPUs.", "pymatgen, Ewald sums of magnetic dipoles: 2 s on 4 vCPUs (AMD EPYC).", "Together these used 80 vCPU-minutes."]}}